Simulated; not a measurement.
{"material": "amorphous Ta₈₀Ge₂₀ oxide", "family": "optical oxide films and glasses", "design": {"base": "Ta", "second": "Ge", "second_percent": 20, "third": null, "third_percent": 0, "fourth": null, "fourth_percent": 0}, "nominal_atomic_percent": {"Ge": 5.88, "O": 70.59, "Ta": 23.53}, "method": "One cell of this glass, which learned potentials quenched from the melt and DFT then relaxed. One cell's values scatter about the glass's. Springs kept the hot anions from pairing. So fast a quench leaves more disorder than a real glass has, and the composition may really crystallise or unmix. VASP then calculated the cells in r²SCAN+rVV10 at one k-point, without spin. A learned potential proposes how the ions follow a strain or a field, and directions in which it slides are pinned. That can leave one cell's modulus a fifth too high. The moduli are Voigt's averages, an upper bound. Neighbours are counted within 1.32 times the cation's usual distance to its three nearest anions, and their means are over the cations. The mean bond length averages each kind of bond's median. The formation energy is from the elements' crystals and molecules, with no correction. The electrons' responses are plain r²SCAN's. The spectrum is of independent electrons on a finer mesh, with the empty bands raised by HSE06's shift. Tauc's line is fitted where α is 30,000 to 200,000 per cm, and no gap is given where it ends well below the cells' lowest transitions. The index is at 633 nm, from ε∞ in a finite field, with that spectrum's dispersion.", "check_against_measurements": {"summary": "Against measurements on dense films and bulk glasses of oxides and oxynitrides, this method's mean error, and its root-mean-square error in a change, were: density 1% low and 5% (45 cases); Young's modulus 18% low and 21% (29 cases); index 1% high and 3% (34 cases); dielectric constant κ 3% low and 37% (76 cases); Tauc gap 13% low and 23% (31 cases, and 1 with no value). Over amorphous materials of all sorts, they were 1% high and 2% for 50 bond lengths, and 1% high and 13% for 53 coordination numbers. No formation energy or thermal conductivity was compared.", "properties": {"density": {"bar": "met", "least_change_taken_as_resolved": "12%"}, "Young's modulus": {"bar": "missed, with an error in a change of 21% (23% among films), against a bar of 11% and 64% for predicting no change", "least_change_taken_as_resolved": "26%"}, "refractive index": {"bar": "missed, with an error in a change of 4.1% among films, against a bar of 3.5% and 19% for predicting no change", "least_change_taken_as_resolved": "7%"}, "dielectric constant κ": {"bar": "missed, with an error in a change of 37% (45% among films), against a bar of 15% and 90% for predicting no change", "least_change_taken_as_resolved": "57%"}, "Tauc gap": {"bar": "missed, with an error in a change of 23%, against a bar of 9% and 39% for predicting no change", "least_change_taken_as_resolved": "26%"}, "mean bond length": {"bar": "missed, with an error in a change of 2.7% among films, against a bar of 2% and 22% for predicting no change", "least_change_taken_as_resolved": "4%"}, "mean coordination number": {"bar": "missed, with an error in a change of 13% (15% among films), against a bar of 10% and 69% for predicting no change", "least_change_taken_as_resolved": "17%"}}}, "atoms_in_the_cell": {"Ge": 6, "O": 72, "Ta": 24}, "density_g_per_cm3": 6.654, "youngs_modulus_gpa": 79.32, "mean_coordination": 5.233, "mean_bond_length_angstrom": 1.918, "formation_energy_ev_per_atom": -2.78, "static_dielectric_constant": 16.295, "refractive_index": 2.016, "tauc_gap_ev": 4.664, "bulk_modulus_gpa": 57.577, "shear_modulus_gpa": 31.219, "electronic_dielectric_constant": 3.907, "hse06_gap_between_levels_at_gamma_ev": 4.516, "failures": [], "structure_from_the_learned_potential": {"cubic_cell_side_angstrom": 11.49, "positions_angstrom": {"Ge": [[11.484, 7.542, 9.949], [7.66, 2.211, 8.44], [1.421, 4.938, 9.287], [1.477, 2.805, 2.764], [2.947, 5.148, 4.062], [10.015, 2.08, 0.189]], "O": [[11.043, 1.133, 4.345], [1.875, 0.089, 9.553], [4.191, 1.179, 8.418], [3.177, 10.948, 6.761], [1.445, 1.119, 2.474], [4.049, 4.072, 7.751], [3.46, 5.626, 2.502], [7.904, 0.542, 8.989], [10.458, 4.497, 5.441], [5.7, 0.133, 10.726], [8.71, 1.676, 3.468], [7.835, 7.354, 9.178], [5.741, 6.601, 3.067], [8.674, 4.184, 3.516], [10.066, 8.288, 10.709], [11.046, 8.367, 8.463], [9.805, 3.662, 0.871], [9.727, 2.329, 6.159], [1.792, 3.592, 1.25], [6.212, 2.906, 9.127], [8.432, 9.667, 7.871], [6.908, 2.208, 6.846], [7.094, 5.719, 5.561], [3.754, 9.286, 5.03], [5.74, 3.758, 3.88], [4.575, 4.878, 0.242], [10.771, 5.93, 2.092], [3.457, 0.573, 4.052], [11.416, 3.446, 3.207], [7.493, 9.771, 4.006], [10.449, 11.06, 10.316], [2.369, 3.891, 10.24], [4.48, 10.07, 8.823], [1.24, 10.186, 3.609], [1.398, 5.957, 4.338], [9.159, 3.076, 8.583], [0.216, 1.621, 7.586], [1.481, 8.331, 10.504], [6.188, 0.817, 3.552], [8.378, 1.748, 11.197], [9.093, 11.099, 5.767], [10.629, 8.141, 3.856], [0.29, 4.359, 8.059], [7.1, 4.926, 1.697], [8.414, 6.619, 3.176], [1.44, 7.857, 1.996], [5.839, 6.045, 7.786], [3.74, 7.803, 0.898], [8.85, 6.152, 0.06], [10.514, 0.964, 1.394], [2.443, 6.053, 8.429], [7.596, 11.332, 1.32], [10.674, 10.942, 7.956], [8.505, 8.56, 1.481], [3.346, 10.364, 11.479], [4.196, 2.555, 1.991], [6.311, 7.284, 0.237], [0.774, 10.217, 1.072], [3.662, 1.696, 10.984], [0.259, 5.874, 10.254], [3.827, 7.866, 7.251], [4.583, 2.266, 5.674], [2.638, 3.381, 4.019], [8.4, 8.026, 5.707], [9.733, 10.498, 3.021], [6.339, 8.436, 6.96], [6.03, 10.732, 6.255], [11.229, 2.132, 10.405], [9.033, 5.629, 7.49], [0.798, 10.964, 5.899], [8.071, 9.748, 10.49], [3.86, 5.606, 5.463]], "Ta": [[0.36, 6.951, 3.131], [10.796, 0.496, 6.186], [3.859, 0.028, 9.939], [7.475, 6.817, 7.129], [7.935, 0.064, 3.096], [0.067, 11.249, 2.513], [9.983, 2.95, 4.306], [7.503, 0.078, 10.826], [7.674, 9.803, 6.136], [4.75, 2.0, 3.786], [3.434, 3.324, 0.331], [8.977, 5.129, 1.622], [2.206, 9.016, 0.554], [0.173, 0.701, 9.235], [5.059, 2.526, 7.506], [4.004, 5.979, 7.311], [4.908, 6.408, 1.339], [8.802, 8.464, 3.266], [2.555, 10.697, 4.953], [9.765, 9.675, 9.155], [6.88, 5.21, 3.755], [4.542, 9.615, 6.943], [7.982, 7.736, 11.002], [10.117, 4.108, 7.264]]}}, "structure_relaxed_by_dft": {"cubic_cell_side_angstrom": 11.396, "positions_angstrom": {"Ge": [[0.077, 7.434, 9.977], [7.676, 2.17, 8.204], [1.406, 4.843, 9.211], [1.496, 2.777, 2.726], [2.973, 5.054, 4.118], [9.895, 2.076, 0.156]], "O": [[10.953, 1.113, 4.282], [1.822, 11.39, 9.574], [4.033, 1.17, 8.383], [3.118, 10.899, 6.639], [1.398, 1.105, 2.328], [4.085, 4.049, 7.733], [3.507, 5.463, 2.542], [7.965, 0.449, 8.627], [10.273, 4.596, 5.298], [5.726, 0.097, 10.463], [8.673, 1.678, 3.357], [7.732, 7.254, 9.243], [5.656, 6.663, 3.276], [8.445, 4.129, 3.534], [10.035, 8.219, 10.666], [11.108, 8.245, 8.457], [9.541, 3.556, 0.977], [9.756, 2.373, 6.107], [1.772, 3.633, 1.239], [6.214, 2.664, 9.044], [8.509, 9.071, 7.582], [6.862, 2.312, 6.652], [7.064, 5.766, 5.74], [3.815, 9.222, 4.924], [5.633, 3.802, 3.987], [4.524, 4.888, 0.214], [10.563, 5.762, 2.105], [3.432, 0.57, 3.902], [11.349, 3.424, 3.201], [7.352, 9.894, 3.936], [10.209, 10.982, 10.189], [2.339, 3.724, 10.095], [4.387, 9.948, 8.769], [1.302, 10.042, 3.446], [1.403, 5.819, 4.355], [9.06, 3.213, 8.426], [0.315, 1.534, 7.525], [1.618, 8.127, 10.497], [6.164, 0.901, 3.377], [8.329, 1.786, 10.845], [9.001, 11.088, 5.824], [10.578, 8.035, 3.845], [0.362, 4.342, 7.874], [6.801, 5.05, 1.75], [8.321, 6.558, 3.173], [1.32, 7.631, 1.924], [5.803, 6.14, 7.942], [3.771, 7.745, 1.118], [8.711, 6.084, 0.105], [10.317, 0.882, 1.331], [2.462, 6.028, 8.489], [7.592, 11.253, 1.094], [10.62, 10.776, 7.866], [8.344, 8.517, 1.52], [3.358, 10.271, 0.083], [4.151, 2.603, 1.991], [6.209, 7.315, 0.299], [0.701, 10.063, 0.984], [3.698, 1.653, 10.968], [0.218, 5.726, 10.202], [3.731, 7.834, 7.166], [4.485, 2.149, 5.656], [2.637, 3.278, 4.037], [8.266, 8.12, 5.298], [9.64, 10.366, 3.017], [6.253, 8.431, 6.774], [5.965, 10.795, 6.312], [11.157, 2.138, 10.33], [9.097, 5.85, 7.439], [0.785, 10.765, 5.753], [8.009, 9.613, 10.237], [3.881, 5.552, 5.506]], "Ta": [[0.306, 6.742, 3.128], [10.784, 0.484, 6.129], [3.81, 0.014, 9.928], [7.429, 6.97, 7.362], [7.872, 0.106, 2.882], [0.058, 11.115, 2.412], [9.882, 2.938, 4.252], [7.53, 0.078, 10.519], [7.566, 9.856, 5.99], [4.719, 2.04, 3.751], [3.416, 3.335, 0.314], [8.732, 5.077, 1.683], [2.26, 8.875, 0.662], [0.158, 0.649, 9.193], [4.998, 2.459, 7.46], [4.002, 5.974, 7.354], [4.971, 6.298, 1.481], [8.743, 8.423, 3.405], [2.573, 10.587, 4.811], [9.71, 9.476, 9.005], [6.789, 5.284, 3.973], [4.468, 9.58, 6.898], [7.914, 7.755, 11.133], [10.04, 4.261, 7.146]]}}, "run_times": ["melt and quench on the learned potential PET-MAD-S 1.6 (with VASP's single points, to correct its pressure), 6 runs (102 atoms): 5,708 to 9,887 s each on 4 vCPUs (AMD EPYC, Intel Xeon).", "r²SCAN+rVV10 relaxation in VASP, 6 runs (102 atoms): 984 to 4,924 s each on 16 vCPUs (AMD EPYC).", "r²SCAN response to a field in VASP, 4 runs (102 atoms): 1,387 to 3,845 s each on 16 vCPUs (AMD EPYC).", "r²SCAN+rVV10 force constants in VASP, 4 runs (102 atoms): 869 to 1,437 s each on 16 vCPUs (AMD EPYC, Intel Xeon).", "r²SCAN+rVV10 elastic constants in VASP, 6 runs (102 atoms): 1,395 to 2,685 s each on 16 vCPUs (AMD EPYC, Intel Xeon).", "HSE06 levels in VASP, 4 runs (102 atoms): 336 to 405 s each on 16 vCPUs (AMD EPYC).", "r²SCAN optical spectrum in VASP, 4 runs (102 atoms): 515 to 1,138 s each on 16 vCPUs (AMD EPYC, Intel Xeon)."]}